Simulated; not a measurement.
{"formula": "Y2CuSi2", "space_group": "C2/m", "property": "a calculation that gave no result", "of": {"calculation": "magnetocrystalline anisotropy", "settings": {"functional": "r2SCAN", "self-consistent": false}}, "method": {"name": "magnetocrystalline anisotropy, for the crystal as relaxed in r²SCAN", "program": "dft"}, "notes": ["The remaining notes are on the crystal's structure and ground state.", "r²SCAN can give a metal moments that are too large, or that the real one lacks, and can choose the wrong order."], "caution": "The crystal's structure or ground state is in some doubt; see the notes after the results.", "structure": {"cell": {"a": 10.374, "b": 4.198, "c": 10.133, "beta": 118.64}, "sites": [["Y", "4i", 0.0092, 0, 0.3276], ["Y", "4i", 0.1898, 0, 0.1016], ["Cu", "4i", 0.2727, 0, 0.6428], ["Si", "4i", 0.3613, 0, 0.4359], ["Si", "4i", 0.4909, 0, 0.1174]], "relaxed_in": "r²SCAN", "starting_structure": "a calculated one from the Alexandria database"}, "ground_state": {"method": "r²SCAN", "program": "dft", "energy_above_hull_meV_per_atom": 44, "magnetic_order": "ferromagnetic", "kind_of_order_is_decided_in_this_method": false}, "notes_on_the_results": {"notes": ["The anisotropy is not settled, since the spins' response to spin–orbit coupling could not be solved.", "The remaining notes are on the crystal's structure and ground state.", "The magnetic order is undecided, since the lowest states are too close to rank with confidence."]}, "run_times": {"this_calculation": ["r²SCAN single point with force-theorem magnetic anisotropy, stopped by an error (10 atoms, 240 k-points, spin-polarised): 99 s on 16 vCPUs (Intel Xeon)."]}}